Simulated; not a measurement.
{"formula": "ScAuGe", "space_group": "P6_3mc", "property": "core-level binding energy in X-ray photoemission", "of": {"line": "Sc 2p3/2"}, "method": {"name": "HSE06 without the valence electrons' spin–orbit coupling, with a core electron lifted to the Fermi level on one atom in a supercell of 48 atoms, and the valence electrons relaxed (ΔSCF)", "program": "dft", "known_error": "In our tests without moments, this calculation in HSE06 missed 25 measured lines of B to Ti by 0.45 eV on average, mostly on the low side."}, "notes": ["The energies are the calculation's own, with no measured line to set their scale. In the supercell, the DFT code's search for a lower state of the electrons was off. Satellites, vibrations and surfaces are left out."], "values": {"binding_energy_from_the_fermi_level_eV": 398.64, "counted_from": "the Fermi level"}, "structure": {"cell": {"a": 4.324, "c": 6.914}, "sites": [["Sc", "2a", 0, 0, 0], ["Au", "2b", "1/3", "2/3", 0.1949], ["Ge", "2b", "1/3", "2/3", 0.7979]], "relaxed_in": "r²SCAN", "starting_structure": "a measured one from the Crystallography Open Database"}, "ground_state": {"method": "r²SCAN", "program": "dft", "energy_above_hull_meV_per_atom": 0, "magnetic_order": "none"}, "notes_on_the_results": {"notes": ["The same calculation in plain r²SCAN gives 401.20 eV. Part of that difference is the core's own, and alike in all of the element's crystals."]}, "run_times": {"this_property": ["HSE06 single point (6 atoms, 384 k-points): 45 s on 16 vCPUs (AMD EPYC).", "HSE06 ΔSCF core-level binding energy from a ground state and a spin-polarised core-hole run (48 atoms, 48 k-points): 35 min on 32 vCPUs (AMD EPYC).", "r²SCAN single point (6 atoms, 384 k-points): 6 s on 4 vCPUs (AMD EPYC).", "r²SCAN ΔSCF core-level binding energy from a ground state and a spin-polarised core-hole run (48 atoms, 48 k-points): 3.0 min on 16 vCPUs (AMD EPYC).", "Together these used 20 vCPU-hours."]}}